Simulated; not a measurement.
{"formula": "MgFeSb6", "space_group": "C2/m", "property": "magnetic ground state among collinear orders", "method": {"name": "r²SCAN+rVV10", "program": "dft", "known_error": "On metals of V to Ni other than oxides and halides in our tests, it told rightly whether a magnet has a net moment or is an antiferromagnet in 82 of 96, made strong magnets' net moments 14% too large on average, and gave moments to 13 of 22 that have no magnetic order. Its competing phases and elements may have used any of our builds. Put on one zero, their energies agreed within 0.13 meV per atom in nine of ten, but about one magnetic run in fifty ended in another state."}, "notes": ["The moments are spins alone, and a site's is that within a sphere whose radius is about 0.4 of its atom's shortest bond.", "The values with spin–orbit coupling rest on a further run, with no atom moved and the spins started along c. All the others leave it out.", "r²SCAN puts the magnetic metals Cr, Fe and Co too low in energy beside many of their compounds, so one that has been made can seem unstable, most of all where that element is among its competing phases.", "Plain r²SCAN's moments in the antiferromagnetic metals that we tested were about right where the measured ones are large, but 1 to 2 μB too high where those are about 2 μB or less. Plain r²SCAN also gives moments, small or large, to many metals that have no magnetic order."], "caution": "Some of these results are doubtful; see the notes after them.", "values": {"magnetic_order": "antiferromagnetic", "kind_of_order_is_decided_in_this_method": true, "net_moment_μB_per_formula_unit": 0.0, "site_moments_μB": {"Fe": [2.23, -2.23]}, "with_spin_orbit": {"sizes_of_spin_moments_μB": {"Fe": 2.25}}, "without_it_on_the_same_k_points": {"sizes_of_spin_moments_μB": {"Fe": 2.25}}, "list_of_orders": [{"order": "the ground state's order (spins opposed in all of the Fe–Fe pairs at 4.79 Å, none at 6.73 Å and none at 6.91 Å)", "energy_meV_per_magnetic_atom": -15.5}, {"order": "spins opposed in all of the Fe–Fe pairs at 4.79 Å, none at 6.73 Å and all at 6.91 Å", "energy_meV_per_magnetic_atom": -2.7}, {"order": "parallel spins", "energy_meV_per_magnetic_atom": 0}, {"order": "spins opposed in none of the Fe–Fe pairs at 4.79 Å, none at 6.73 Å and all at 6.91 Å", "energy_meV_per_magnetic_atom": 5.1}]}, "structure": {"cell": {"a": 13.429, "b": 9.551, "c": 9.59, "beta": 133.92}, "sites": [["Mg", "4e", 0.25, 0.25, 0], ["Fe", "4f", 0.25, 0.25, 0.5], ["Sb", "4i", 0.1436, 0, 0.7806], ["Sb", "4i", 0.15, 0, 0.4864], ["Sb", "8j", 0.0201, 0.3481, 0.1704], ["Sb", "8j", 0.1503, 0.3501, 0.6325]], "relaxed_in": "r²SCAN+rVV10", "starting_structure": "a calculated one from the Alexandria database"}, "ground_state": {"method": "r²SCAN+rVV10", "program": "dft", "energy_above_hull_meV_per_atom": 128}, "notes_on_the_results": {"notes": ["By their coarse meshes of k-points, the list's energies can be several meV off.", "Spins are opposed in all of the Fe–Fe pairs at 4.78 Å and in none at 6.71 Å. The spins form alternating (010) layers, 4.8 Å apart.", "This is the lowest state found from ten collinear starts. The list's distances and energies, per Fe, are from rougher runs with fewer k-points, on the structure relaxed from parallel spins. With the two compared states relaxed and with the full k-points, this state lies 18.0 meV per Fe below parallel spins. The list leaves out further states, from +10.6 up."]}}